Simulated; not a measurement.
{"material": "amorphous Ba₀.₇Sc₀.₃O₁.₁₅ on 4H-SiC", "family": "amorphous insulators on GaN and silicon carbide", "design": {"channel": "4H-SiC", "host": "Ba", "guest": "Sc", "share": 0.3, "nitrogen": 0}, "what": "one periodic stack of amorphous Ba₀.₇Sc₀.₃O₁.₁₅ and 4H-SiC(0001), with two interfaces", "formula": "Ba28Sc12C120H24O58Si120", "method": "Quenched from the melt with the learned potential PET-MAD, and partly relaxed in r²SCAN with the channel's inner planes held. The barriers use this stack's line-up, HSE06 edges for the channel, and dielectric-dependent PBE0 edges for the vibrating glass. The channel is two mirrored halves, whose backs are capped with hydrogen and face each other across a gap.", "check_against_measurements": {"summary": "Barriers for holes were compared with 18 photoemission values from three groups, mostly of simple oxides on GaN. A change of insulator within one group's values was 0.63 eV off, against 1.03 eV for predicting no change, but among the metal oxides alone it was hardly better than predicting no change. Barriers for electrons failed the same check (1.6 eV off, no better than no change), and oxynitrides, the interface's own dipole and the other properties are unchecked.", "properties": {"barrier for holes": {"bar": "missed, with an error in a change of 0.63 eV, where 0.5 was allowed and predicting no change gives 1.03", "least_change_taken_as_resolved": "0.65 eV"}}, "failed": {"barrier for electrons": "an error in a change of 1.63 eV, against a bar of 0.50 and 1.60 for predicting no change"}}, "known_limit": "Against 12 measured cases on GaN and SiC, ten of this method's conduction edges were within about 0.8 eV, as often high as low. MgO's was about 3 eV too low, and that of an oxide of Al and Ti 1.5 eV too high. So a change in the barrier for electrons between insulators was no better than predicting none.", "caveats": ["By our own rule, a cell is partly crystallised if its cations' strongest Bragg peak is over half a perfect crystal's. Glassy ones have 0.15 to 0.4 of it, and some lie between.", "The hybrid's gaps of these glasses can miss those of real films by about 2 eV either way. Silica's is 9.9 eV against a measured 8.9 (Afanas'ev and Stesmans, 2000), and MgO's barriers on GaN are 2.3 eV for holes and 0.1 for electrons, against a measured 1.2 and 2.8 (Supardan and colleagues, 2019)."], "quench_ps": 13.8, "partly_crystallised": false, "strongest_bragg_peak_of_the_cations": 0.235, "barriers_ev": {"electrons": 0.41, "holes": 0.912}, "r2scan_gap_at_one_k_point_ev": 1.356, "largest_force_left_ev_angstrom": 0.707, "structure_from_learned_potential": {"lattice_angstrom": [[9.228, 5.328, 0.0], [-9.228, 5.328, 0.0], [0.0, 0.0, 50.752]], "sites_fractional": [["Si", 1.0, 0.5037, 0.5409], ["Si", 0.1708, 0.8368, 0.5408], ["Si", 0.9989, 0.009, 0.5389], ["Si", 0.1648, 0.3351, 0.5298], ["Si", 0.3275, 0.6635, 0.5407], ["Si", 0.3338, 0.1694, 0.5399], ["Si", 0.5012, 0.5001, 0.5421], ["Si", 0.6711, 0.834, 0.54], ["Si", 0.5006, 0.0004, 0.5401], ["Si", 0.6667, 0.3342, 0.5419], ["Si", 0.8341, 0.6689, 0.5402], ["Si", 0.8303, 0.1673, 0.541], ["C", 0.1659, 0.6683, 0.528], ["C", 0.3345, 0.0019, 0.5278], ["C", 0.167, 0.1687, 0.5261], ["C", 0.3345, 0.5016, 0.5277], ["C", 0.4988, 0.8302, 0.5285], ["C", 0.5013, 0.3356, 0.5283], ["C", 0.6663, 0.6659, 0.528], ["C", 0.8318, 0.0032, 0.5272], ["C", 0.6663, 0.168, 0.528], ["C", 0.8332, 0.5013, 0.5283], ["C", 0.0027, 0.8393, 0.5284], ["C", 0.9969, 0.3347, 0.5275], ["Si", 0.1665, 0.6676, 0.4906], ["Si", 0.3339, 0.0003, 0.4906], ["Si", 0.1668, 0.1658, 0.4889], ["Si", 0.3352, 0.5016, 0.4896], ["Si", 0.4997, 0.8329, 0.4908], ["Si", 0.5013, 0.334, 0.491], ["Si", 0.6666, 0.666, 0.4907], ["Si", 0.8322, 0.0001, 0.4902], ["Si", 0.6661, 0.1667, 0.4908], ["Si", 0.8329, 0.5003, 0.4909], ["Si", 0.0003, 0.834, 0.4907], ["Si", 0.9979, 0.3334, 0.4895], ["C", 0.1667, 0.5, 0.4781], ["C", 0.3333, 0.8333, 0.4781], ["C", 0.1667, 1.0, 0.4781], ["C", 0.3333, 0.3333, 0.4781], ["C", 0.5, 0.6667, 0.4781], ["C", 0.5, 0.1667, 0.4781], ["C", 0.6667, 0.5, 0.4781], ["C", 0.8333, 0.8333, 0.4781], ["C", 0.6667, 1.0, 0.4781], ["C", 0.8333, 0.3333, 0.4781], ["C", 0.0, 0.6667, 0.4781], ["C", 0.0, 0.1667, 0.4781], ["Si", 0.1667, 0.5, 0.4407], ["Si", 0.3333, 0.8333, 0.4407], ["Si", 0.1667, 1.0, 0.4407], ["Si", 0.3333, 0.3333, 0.4407], ["Si", 0.5, 0.6667, 0.4407], ["Si", 0.5, 0.1667, 0.4407], ["Si", 0.6667, 0.5, 0.4407], ["Si", 0.8333, 0.8333, 0.4407], ["Si", 0.6667, 1.0, 0.4407], ["Si", 0.8333, 0.3333, 0.4407], ["Si", 0.0, 0.6667, 0.4407], ["Si", 0.0, 0.1667, 0.4407], ["C", 0.1667, 0.6667, 0.4283], ["C", 0.3333, 0.0, 0.4283], ["C", 0.1667, 0.1667, 0.4283], ["C", 0.3333, 0.5, 0.4283], ["C", 0.5, 0.8333, 0.4283], ["C", 0.5, 0.3333, 0.4283], ["C", 0.6667, 0.6667, 0.4283], ["C", 0.8333, 0.0, 0.4283], ["C", 0.6667, 0.1667, 0.4283], ["C", 0.8333, 0.5, 0.4283], ["C", 0.0, 0.8333, 0.4283], ["C", 0.0, 0.3333, 0.4283], ["Si", 0.1667, 0.6667, 0.3911], ["Si", 0.3333, 0.0, 0.3911], ["Si", 0.1667, 0.1667, 0.3911], ["Si", 0.3333, 0.5, 0.3911], ["Si", 0.5, 0.8333, 0.3911], ["Si", 0.5, 0.3333, 0.3911], ["Si", 0.6667, 0.6667, 0.3911], ["Si", 0.8333, 0.0, 0.3911], ["Si", 0.6667, 0.1667, 0.3911], ["Si", 0.8333, 0.5, 0.3911], ["Si", 0.0, 0.8333, 0.3911], ["Si", 0.0, 0.3333, 0.3911], ["C", 1.0, 0.5, 0.3788], ["C", 0.1667, 0.8333, 0.3788], ["C", 0.0, 0.0, 0.3788], ["C", 0.1667, 0.3333, 0.3788], ["C", 0.3333, 0.6667, 0.3788], ["C", 0.3333, 0.1667, 0.3788], ["C", 0.5, 0.5, 0.3788], ["C", 0.6667, 0.8333, 0.3788], ["C", 0.5, 1.0, 0.3788], ["C", 0.6667, 0.3333, 0.3788], ["C", 0.8333, 0.6667, 0.3788], ["C", 0.8333, 0.1667, 0.3788], ["Si", 1.0, 0.5, 0.3415], ["Si", 0.1667, 0.8333, 0.3415], ["Si", 0.0, 0.0, 0.3415], ["Si", 0.1667, 0.3333, 0.3415], ["Si", 0.3333, 0.6667, 0.3415], ["Si", 0.3333, 0.1667, 0.3415], ["Si", 0.5, 0.5, 0.3415], ["Si", 0.6667, 0.8333, 0.3415], ["Si", 0.5, 1.0, 0.3415], ["Si", 0.6667, 0.3333, 0.3415], ["Si", 0.8333, 0.6667, 0.3415], ["Si", 0.8333, 0.1667, 0.3415], ["C", 0.1667, 0.6667, 0.3291], ["C", 0.3333, 0.0, 0.3291], ["C", 0.1667, 0.1667, 0.3291], ["C", 0.3333, 0.5, 0.3291], ["C", 0.5, 0.8333, 0.3291], ["C", 0.5, 0.3333, 0.3291], ["C", 0.6667, 0.6667, 0.3291], ["C", 0.8333, 0.0, 0.3291], ["C", 0.6667, 0.1667, 0.3291], ["C", 0.8333, 0.5, 0.3291], ["C", 0.0, 0.8333, 0.3291], ["C", 0.0, 0.3333, 0.3291], ["H", 0.1667, 0.6667, 0.308], ["H", 0.3333, 0.0, 0.308], ["H", 0.1667, 0.1667, 0.308], ["H", 0.3333, 0.5, 0.308], ["H", 0.5, 0.8333, 0.308], ["H", 0.5, 0.3333, 0.308], ["H", 0.6667, 0.6667, 0.308], ["H", 0.8333, 0.0, 0.308], ["H", 0.6667, 0.1667, 0.308], ["H", 0.8333, 0.5, 0.308], ["H", 0.0, 0.8333, 0.308], ["H", 0.0, 0.3333, 0.308], ["Si", 0.0036, 0.5025, 0.9973], ["Si", 0.1683, 0.8394, 0.9973], ["Si", 0.9991, 0.0065, 0.9986], ["Si", 0.1703, 0.3358, 0.0076], ["Si", 0.333, 0.6686, 0.9982], ["Si", 0.3358, 0.1665, 0.9979], ["Si", 0.5061, 0.5016, 0.9975], ["Si", 0.6661, 0.8364, 0.9978], ["Si", 0.498, 0.005, 0.0001], ["Si", 0.6666, 0.3337, 0.01], ["Si", 0.8347, 0.6727, 0.9978], ["Si", 0.8285, 0.1664, 0.0003], ["C", 0.1658, 0.6689, 0.011], ["C", 0.3322, 0.0022, 0.0123], ["C", 0.1703, 0.1683, 0.0123], ["C", 0.3385, 0.5032, 0.0118], ["C", 0.4995, 0.8361, 0.0113], ["C", 0.499, 0.3341, 0.0125], ["C", 0.6673, 0.6696, 0.0111], ["C", 0.8316, 0.0019, 0.0121], ["C", 0.6662, 0.1666, 0.0144], ["C", 0.836, 0.5028, 0.0114], ["C", 0.0007, 0.8379, 0.0111], ["C", 0.0007, 0.3347, 0.0117], ["Si", 0.1668, 0.6679, 0.0485], ["Si", 0.3324, 0.9995, 0.0492], ["Si", 0.167, 0.1654, 0.05], ["Si", 0.3355, 0.5019, 0.0499], ["Si", 0.4996, 0.8336, 0.0488], ["Si", 0.4986, 0.3333, 0.0503], ["Si", 0.6672, 0.6681, 0.0487], ["Si", 0.8325, 0.9992, 0.0492], ["Si", 0.666, 0.1649, 0.0511], ["Si", 0.8354, 0.5025, 0.0499], ["Si", 0.9998, 0.8342, 0.0486], ["Si", 0.9999, 0.3338, 0.05], ["C", 0.1667, 0.5, 0.0619], ["C", 0.3333, 0.8333, 0.0619], ["C", 0.1667, 1.0, 0.0619], ["C", 0.3333, 0.3333, 0.0619], ["C", 0.5, 0.6667, 0.0619], ["C", 0.5, 0.1667, 0.0619], ["C", 0.6667, 0.5, 0.0619], ["C", 0.8333, 0.8333, 0.0619], ["C", 0.6667, 1.0, 0.0619], ["C", 0.8333, 0.3333, 0.0619], ["C", 0.0, 0.6667, 0.0619], ["C", 0.0, 0.1667, 0.0619], ["Si", 0.1667, 0.5, 0.0992], ["Si", 0.3333, 0.8333, 0.0992], ["Si", 0.1667, 1.0, 0.0992], ["Si", 0.3333, 0.3333, 0.0992], ["Si", 0.5, 0.6667, 0.0992], ["Si", 0.5, 0.1667, 0.0992], ["Si", 0.6667, 0.5, 0.0992], ["Si", 0.8333, 0.8333, 0.0992], ["Si", 0.6667, 1.0, 0.0992], ["Si", 0.8333, 0.3333, 0.0992], ["Si", 0.0, 0.6667, 0.0992], ["Si", 0.0, 0.1667, 0.0992], ["C", 0.1667, 0.6667, 0.1116], ["C", 0.3333, 0.0, 0.1116], ["C", 0.1667, 0.1667, 0.1116], ["C", 0.3333, 0.5, 0.1116], ["C", 0.5, 0.8333, 0.1116], ["C", 0.5, 0.3333, 0.1116], ["C", 0.6667, 0.6667, 0.1116], ["C", 0.8333, 0.0, 0.1116], ["C", 0.6667, 0.1667, 0.1116], ["C", 0.8333, 0.5, 0.1116], ["C", 0.0, 0.8333, 0.1116], ["C", 0.0, 0.3333, 0.1116], ["Si", 0.1667, 0.6667, 0.1488], ["Si", 0.3333, 0.0, 0.1488], ["Si", 0.1667, 0.1667, 0.1488], ["Si", 0.3333, 0.5, 0.1488], ["Si", 0.5, 0.8333, 0.1488], ["Si", 0.5, 0.3333, 0.1488], ["Si", 0.6667, 0.6667, 0.1488], ["Si", 0.8333, 0.0, 0.1488], ["Si", 0.6667, 0.1667, 0.1488], ["Si", 0.8333, 0.5, 0.1488], ["Si", 0.0, 0.8333, 0.1488], ["Si", 0.0, 0.3333, 0.1488], ["C", 1.0, 0.5, 0.1611], ["C", 0.1667, 0.8333, 0.1611], ["C", 0.0, 0.0, 0.1611], ["C", 0.1667, 0.3333, 0.1611], ["C", 0.3333, 0.6667, 0.1611], ["C", 0.3333, 0.1667, 0.1611], ["C", 0.5, 0.5, 0.1611], ["C", 0.6667, 0.8333, 0.1611], ["C", 0.5, 1.0, 0.1611], ["C", 0.6667, 0.3333, 0.1611], ["C", 0.8333, 0.6667, 0.1611], ["C", 0.8333, 0.1667, 0.1611], ["Si", 1.0, 0.5, 0.1984], ["Si", 0.1667, 0.8333, 0.1984], ["Si", 0.0, 0.0, 0.1984], ["Si", 0.1667, 0.3333, 0.1984], ["Si", 0.3333, 0.6667, 0.1984], ["Si", 0.3333, 0.1667, 0.1984], ["Si", 0.5, 0.5, 0.1984], ["Si", 0.6667, 0.8333, 0.1984], ["Si", 0.5, 1.0, 0.1984], ["Si", 0.6667, 0.3333, 0.1984], ["Si", 0.8333, 0.6667, 0.1984], ["Si", 0.8333, 0.1667, 0.1984], ["C", 0.1667, 0.6667, 0.2109], ["C", 0.3333, 0.0, 0.2109], ["C", 0.1667, 0.1667, 0.2109], ["C", 0.3333, 0.5, 0.2109], ["C", 0.5, 0.8333, 0.2109], ["C", 0.5, 0.3333, 0.2109], ["C", 0.6667, 0.6667, 0.2109], ["C", 0.8333, 0.0, 0.2109], ["C", 0.6667, 0.1667, 0.2109], ["C", 0.8333, 0.5, 0.2109], ["C", 0.0, 0.8333, 0.2109], ["C", 0.0, 0.3333, 0.2109], ["H", 0.1667, 0.6667, 0.232], ["H", 0.3333, 0.0, 0.232], ["H", 0.1667, 0.1667, 0.232], ["H", 0.3333, 0.5, 0.232], ["H", 0.5, 0.8333, 0.232], ["H", 0.5, 0.3333, 0.232], ["H", 0.6667, 0.6667, 0.232], ["H", 0.8333, 0.0, 0.232], ["H", 0.6667, 0.1667, 0.232], ["H", 0.8333, 0.5, 0.232], ["H", 0.0, 0.8333, 0.232], ["H", 0.0, 0.3333, 0.232], ["Ba", 0.9715, 0.8632, 0.9321], ["Ba", 0.4511, 0.1369, 0.6063], ["O", 0.004, 0.0312, 0.571], ["O", 0.5268, 0.2291, 0.9171], ["O", 0.3297, 0.6502, 0.9671], ["O", 0.5278, 0.3622, 0.7211], ["O", 0.8431, 0.6853, 0.5722], ["Ba", 0.6224, 0.8388, 0.773], ["O", 0.6662, 0.8459, 0.9656], ["O", 0.9752, 0.5218, 0.674], ["O", 0.989, 0.6424, 0.8928], ["O", 0.5145, 0.0379, 0.9689], ["O", 0.275, 0.3417, 0.7559], ["O", 0.1698, 0.8363, 0.5734], ["O", 0.3593, 0.0319, 0.7163], ["O", 0.6719, 0.3312, 0.5739], ["O", 0.1263, 0.1074, 0.6799], ["O", 0.6792, 0.2254, 0.6989], ["Ba", 0.8346, 0.0431, 0.6144], ["Ba", 0.876, 0.6847, 0.7831], ["O", 0.9487, 0.789, 0.8297], ["Ba", 0.6347, 0.1205, 0.8833], ["Ba", 0.177, 0.5057, 0.7475], ["O", 0.2213, 0.0055, 0.9111], ["O", 0.9806, 0.2555, 0.719], ["Ba", 0.6746, 0.5977, 0.6126], ["O", 0.9934, 0.4863, 0.9657], ["Ba", 0.3527, 0.2819, 0.8907], ["O", 0.3198, 0.6509, 0.5731], ["O", 0.2684, 0.206, 0.6297], ["O", 0.5592, 0.6399, 0.8799], ["O", 0.2574, 0.6339, 0.8442], ["Sc", 0.3789, 0.052, 0.9375], ["Ba", 0.1804, 0.679, 0.9303], ["Ba", 0.5613, 0.6605, 0.7017], ["O", 0.6558, 0.4771, 0.6623], ["O", 0.307, 0.5971, 0.6978], ["O", 0.4706, 0.9212, 0.922], ["O", 0.3434, 0.1717, 0.9666], ["Ba", 0.1001, 0.3578, 0.6741], ["Ba", 0.5441, 0.9884, 0.6635], ["O", 0.9665, 0.8867, 0.6228], ["O", 0.4897, 0.5014, 0.5737], ["Ba", 0.5227, 0.1767, 0.8208], ["Sc", 0.7945, 0.4124, 0.6527], ["Ba", 0.7171, 0.4023, 0.9477], ["Sc", 0.0094, 0.8655, 0.5864], ["Sc", 0.4762, 0.7251, 0.8558], ["Sc", 0.8461, 0.3459, 0.5978], ["Ba", 0.1328, 0.6475, 0.6153], ["Ba", 0.4808, 0.6316, 0.9297], ["Ba", 0.8107, 0.5082, 0.7137], ["O", 0.178, 0.854, 0.9656], ["Ba", 0.4197, 0.2432, 0.6788], ["O", 0.5034, 0.2415, 0.7702], ["Ba", 0.7751, 0.6008, 0.8617], ["O", 0.0382, 0.6619, 0.7393], ["O", 0.7053, 0.2178, 0.6313], ["O", 0.1996, 0.4551, 0.9078], ["O", 0.0028, 0.4958, 0.5725], ["O", 0.8613, 0.5174, 0.619], ["Ba", 0.2446, 0.8976, 0.7614], ["Sc", 0.4786, 0.4045, 0.7564], ["Sc", 0.5019, 0.8175, 0.5878], ["O", 0.0162, 0.3505, 0.6202], ["O", 0.3458, 0.737, 0.7755], ["O", 0.8395, 0.181, 0.5728], ["Ba", 0.1032, 0.0393, 0.8164], ["O", 0.3203, 0.1585, 0.8497], ["O", 0.2708, 0.9351, 0.6496], ["O", 0.0051, 0.935, 0.7708], ["O", 0.6473, 0.0734, 0.7474], ["O", 0.8049, 0.1079, 0.9168], ["O", 0.8082, 0.1748, 0.9692], ["O", 0.537, 0.7537, 0.8186], ["Sc", 0.6562, 0.0054, 0.9445], ["O", 0.5138, 0.489, 0.9664], ["Ba", 0.2153, 0.3271, 0.5931], ["Ba", 0.1921, 0.7596, 0.6943], ["O", 0.3137, 0.1699, 0.571], ["O", 0.4754, 0.9171, 0.8513], ["O", 0.5499, 0.8404, 0.6241], ["Ba", 0.0409, 0.2699, 0.9417], ["Ba", 0.1049, 0.1088, 0.7316], ["Ba", 0.211, 0.876, 0.865], ["O", 0.7435, 0.3506, 0.8509], ["O", 0.4984, 0.9884, 0.5722], ["O", 0.631, 0.6198, 0.7535], ["O", 0.6814, 0.8406, 0.5724], ["Ba", 0.031, 0.4543, 0.8693], ["O", 0.8362, 0.6637, 0.9663], ["Sc", 0.7701, 0.1178, 0.7158], ["O", 0.006, 0.0348, 0.9675], ["Sc", 0.1396, 0.0192, 0.6472], ["Sc", 0.5373, 0.1719, 0.7342], ["Sc", 0.3497, 0.7767, 0.8144], ["O", 0.2791, 0.9169, 0.8103], ["O", 0.6906, 0.9326, 0.6957]]}, "structure_after_r2scan": {"lattice_angstrom": [[9.228, 5.328, 0.0], [-9.228, 5.328, 0.0], [0.0, 0.0, 50.752]], "sites_fractional": [["Si", 0.0002, 0.5021, 0.5405], ["Si", 0.1707, 0.8342, 0.5409], ["Si", 0.9991, 0.0068, 0.5392], ["Si", 0.1653, 0.3337, 0.5307], ["Si", 0.3268, 0.6615, 0.5403], ["Si", 0.3359, 0.1673, 0.5405], ["Si", 0.5013, 0.4989, 0.5419], ["Si", 0.6723, 0.8331, 0.5397], ["Si", 0.5011, 0.9986, 0.5408], ["Si", 0.6669, 0.3323, 0.5421], ["Si", 0.8324, 0.6653, 0.54], ["Si", 0.8313, 0.1656, 0.5405], ["C", 0.1659, 0.6669, 0.5276], ["C", 0.3352, 0.9999, 0.528], ["C", 0.1682, 0.1678, 0.5266], ["C", 0.3343, 0.5001, 0.5274], ["C", 0.4995, 0.8295, 0.5285], ["C", 0.5017, 0.334, 0.5284], ["C", 0.6663, 0.6649, 0.5277], ["C", 0.833, 0.0019, 0.527], ["C", 0.666, 0.1659, 0.5281], ["C", 0.833, 0.4991, 0.5281], ["C", 0.0021, 0.8369, 0.5285], ["C", 0.9978, 0.3335, 0.5272], ["Si", 0.1664, 0.6674, 0.4906], ["Si", 0.3343, 0.0, 0.4909], ["Si", 0.167, 0.1659, 0.4893], ["Si", 0.3348, 0.5009, 0.4896], ["Si", 0.4997, 0.8327, 0.491], ["Si", 0.5014, 0.3336, 0.4912], ["Si", 0.6665, 0.6655, 0.4907], ["Si", 0.8324, 0.9998, 0.4903], ["Si", 0.6659, 0.1661, 0.491], ["Si", 0.8328, 0.4999, 0.4909], ["Si", 0.0002, 0.8337, 0.4909], ["Si", 0.9983, 0.3332, 0.4895], ["C", 0.1667, 0.5, 0.4781], ["C", 0.3333, 0.8333, 0.4781], ["C", 0.1667, 1.0, 0.4781], ["C", 0.3333, 0.3333, 0.4781], ["C", 0.5, 0.6667, 0.4781], ["C", 0.5, 0.1667, 0.4781], ["C", 0.6667, 0.5, 0.4781], ["C", 0.8333, 0.8333, 0.4781], ["C", 0.6667, 1.0, 0.4781], ["C", 0.8333, 0.3333, 0.4781], ["C", 0.0, 0.6667, 0.4781], ["C", 0.0, 0.1667, 0.4781], ["Si", 0.1667, 0.5, 0.4407], ["Si", 0.3333, 0.8333, 0.4407], ["Si", 0.1667, 1.0, 0.4407], ["Si", 0.3333, 0.3333, 0.4407], ["Si", 0.5, 0.6667, 0.4407], ["Si", 0.5, 0.1667, 0.4407], ["Si", 0.6667, 0.5, 0.4407], ["Si", 0.8333, 0.8333, 0.4407], ["Si", 0.6667, 1.0, 0.4407], ["Si", 0.8333, 0.3333, 0.4407], ["Si", 0.0, 0.6667, 0.4407], ["Si", 0.0, 0.1667, 0.4407], ["C", 0.1667, 0.6667, 0.4283], ["C", 0.3333, 0.0, 0.4283], ["C", 0.1667, 0.1667, 0.4283], ["C", 0.3333, 0.5, 0.4283], ["C", 0.5, 0.8333, 0.4283], ["C", 0.5, 0.3333, 0.4283], ["C", 0.6667, 0.6667, 0.4283], ["C", 0.8333, 0.0, 0.4283], ["C", 0.6667, 0.1667, 0.4283], ["C", 0.8333, 0.5, 0.4283], ["C", 0.0, 0.8333, 0.4283], ["C", 0.0, 0.3333, 0.4283], ["Si", 0.1667, 0.6667, 0.3911], ["Si", 0.3333, 0.0, 0.3911], ["Si", 0.1667, 0.1667, 0.3911], ["Si", 0.3333, 0.5, 0.3911], ["Si", 0.5, 0.8333, 0.3911], ["Si", 0.5, 0.3333, 0.3911], ["Si", 0.6667, 0.6667, 0.3911], ["Si", 0.8333, 0.0, 0.3911], ["Si", 0.6667, 0.1667, 0.3911], ["Si", 0.8333, 0.5, 0.3911], ["Si", 0.0, 0.8333, 0.3911], ["Si", 0.0, 0.3333, 0.3911], ["C", 1.0, 0.5, 0.3788], ["C", 0.1667, 0.8333, 0.3788], ["C", 0.0, 0.0, 0.3788], ["C", 0.1667, 0.3333, 0.3788], ["C", 0.3333, 0.6667, 0.3788], ["C", 0.3333, 0.1667, 0.3788], ["C", 0.5, 0.5, 0.3788], ["C", 0.6667, 0.8333, 0.3788], ["C", 0.5, 1.0, 0.3788], ["C", 0.6667, 0.3333, 0.3788], ["C", 0.8333, 0.6667, 0.3788], ["C", 0.8333, 0.1667, 0.3788], ["Si", 1.0, 0.5, 0.3415], ["Si", 0.1667, 0.8333, 0.3415], ["Si", 0.0, 0.0, 0.3415], ["Si", 0.1667, 0.3333, 0.3415], ["Si", 0.3333, 0.6667, 0.3415], ["Si", 0.3333, 0.1667, 0.3415], ["Si", 0.5, 0.5, 0.3415], ["Si", 0.6667, 0.8333, 0.3415], ["Si", 0.5, 1.0, 0.3415], ["Si", 0.6667, 0.3333, 0.3415], ["Si", 0.8333, 0.6667, 0.3415], ["Si", 0.8333, 0.1667, 0.3415], ["C", 0.1667, 0.6667, 0.3291], ["C", 0.3333, 0.0, 0.3291], ["C", 0.1667, 0.1667, 0.3291], ["C", 0.3333, 0.5, 0.3291], ["C", 0.5, 0.8333, 0.3291], ["C", 0.5, 0.3333, 0.3291], ["C", 0.6667, 0.6667, 0.3291], ["C", 0.8333, 0.0, 0.3291], ["C", 0.6667, 0.1667, 0.3291], ["C", 0.8333, 0.5, 0.3291], ["C", 0.0, 0.8333, 0.3291], ["C", 0.0, 0.3333, 0.3291], ["H", 0.1667, 0.6667, 0.308], ["H", 0.3333, 0.0, 0.308], ["H", 0.1667, 0.1667, 0.308], ["H", 0.3333, 0.5, 0.308], ["H", 0.5, 0.8333, 0.308], ["H", 0.5, 0.3333, 0.308], ["H", 0.6667, 0.6667, 0.308], ["H", 0.8333, 0.0, 0.308], ["H", 0.6667, 0.1667, 0.308], ["H", 0.8333, 0.5, 0.308], ["H", 0.0, 0.8333, 0.308], ["H", 0.0, 0.3333, 0.308], ["Si", 0.9999, 0.4988, 0.9976], ["Si", 0.1684, 0.8366, 0.9977], ["Si", 0.9988, 0.0037, 0.9989], ["Si", 0.1704, 0.3345, 0.0076], ["Si", 0.3292, 0.6642, 0.998], ["Si", 0.3362, 0.1645, 0.9978], ["Si", 0.5037, 0.501, 0.9978], ["Si", 0.6651, 0.8329, 0.9983], ["Si", 0.4982, 0.004, 0.0007], ["Si", 0.6674, 0.3328, 0.0099], ["Si", 0.8328, 0.6687, 0.998], ["Si", 0.8287, 0.164, 0.0007], ["C", 0.1641, 0.6662, 0.0111], ["C", 0.3316, 0.0003, 0.0126], ["C", 0.1705, 0.167, 0.0121], ["C", 0.3375, 0.5017, 0.0122], ["C", 0.4979, 0.8334, 0.0112], ["C", 0.4995, 0.3331, 0.0123], ["C", 0.6664, 0.6674, 0.0115], ["C", 0.8312, 0.9992, 0.0123], ["C", 0.6669, 0.1662, 0.0147], ["C", 0.8356, 0.5016, 0.0121], ["C", 0.0001, 0.8355, 0.0109], ["C", 0.0003, 0.3328, 0.012], ["Si", 0.1663, 0.6672, 0.0484], ["Si", 0.3323, 0.9993, 0.0492], ["Si", 0.1672, 0.1653, 0.0499], ["Si", 0.3352, 0.5017, 0.0499], ["Si", 0.4987, 0.8329, 0.0486], ["Si", 0.4988, 0.3331, 0.05], ["Si", 0.6669, 0.6674, 0.0486], ["Si", 0.8324, 0.9987, 0.0491], ["Si", 0.6661, 0.1649, 0.0512], ["Si", 0.8352, 0.5023, 0.05], ["Si", 0.9994, 0.8336, 0.0484], ["Si", 0.9999, 0.3332, 0.05], ["C", 0.1667, 0.5, 0.0619], ["C", 0.3333, 0.8333, 0.0619], ["C", 0.1667, 1.0, 0.0619], ["C", 0.3333, 0.3333, 0.0619], ["C", 0.5, 0.6667, 0.0619], ["C", 0.5, 0.1667, 0.0619], ["C", 0.6667, 0.5, 0.0619], ["C", 0.8333, 0.8333, 0.0619], ["C", 0.6667, 1.0, 0.0619], ["C", 0.8333, 0.3333, 0.0619], ["C", 0.0, 0.6667, 0.0619], ["C", 0.0, 0.1667, 0.0619], ["Si", 0.1667, 0.5, 0.0992], ["Si", 0.3333, 0.8333, 0.0992], ["Si", 0.1667, 1.0, 0.0992], ["Si", 0.3333, 0.3333, 0.0992], ["Si", 0.5, 0.6667, 0.0992], ["Si", 0.5, 0.1667, 0.0992], ["Si", 0.6667, 0.5, 0.0992], ["Si", 0.8333, 0.8333, 0.0992], ["Si", 0.6667, 1.0, 0.0992], ["Si", 0.8333, 0.3333, 0.0992], ["Si", 0.0, 0.6667, 0.0992], ["Si", 0.0, 0.1667, 0.0992], ["C", 0.1667, 0.6667, 0.1116], ["C", 0.3333, 0.0, 0.1116], ["C", 0.1667, 0.1667, 0.1116], ["C", 0.3333, 0.5, 0.1116], ["C", 0.5, 0.8333, 0.1116], ["C", 0.5, 0.3333, 0.1116], ["C", 0.6667, 0.6667, 0.1116], ["C", 0.8333, 0.0, 0.1116], ["C", 0.6667, 0.1667, 0.1116], ["C", 0.8333, 0.5, 0.1116], ["C", 0.0, 0.8333, 0.1116], ["C", 0.0, 0.3333, 0.1116], ["Si", 0.1667, 0.6667, 0.1488], ["Si", 0.3333, 0.0, 0.1488], ["Si", 0.1667, 0.1667, 0.1488], ["Si", 0.3333, 0.5, 0.1488], ["Si", 0.5, 0.8333, 0.1488], ["Si", 0.5, 0.3333, 0.1488], ["Si", 0.6667, 0.6667, 0.1488], ["Si", 0.8333, 0.0, 0.1488], ["Si", 0.6667, 0.1667, 0.1488], ["Si", 0.8333, 0.5, 0.1488], ["Si", 0.0, 0.8333, 0.1488], ["Si", 0.0, 0.3333, 0.1488], ["C", 1.0, 0.5, 0.1611], ["C", 0.1667, 0.8333, 0.1611], ["C", 0.0, 0.0, 0.1611], ["C", 0.1667, 0.3333, 0.1611], ["C", 0.3333, 0.6667, 0.1611], ["C", 0.3333, 0.1667, 0.1611], ["C", 0.5, 0.5, 0.1611], ["C", 0.6667, 0.8333, 0.1611], ["C", 0.5, 1.0, 0.1611], ["C", 0.6667, 0.3333, 0.1611], ["C", 0.8333, 0.6667, 0.1611], ["C", 0.8333, 0.1667, 0.1611], ["Si", 1.0, 0.5, 0.1984], ["Si", 0.1667, 0.8333, 0.1984], ["Si", 0.0, 0.0, 0.1984], ["Si", 0.1667, 0.3333, 0.1984], ["Si", 0.3333, 0.6667, 0.1984], ["Si", 0.3333, 0.1667, 0.1984], ["Si", 0.5, 0.5, 0.1984], ["Si", 0.6667, 0.8333, 0.1984], ["Si", 0.5, 1.0, 0.1984], ["Si", 0.6667, 0.3333, 0.1984], ["Si", 0.8333, 0.6667, 0.1984], ["Si", 0.8333, 0.1667, 0.1984], ["C", 0.1667, 0.6667, 0.2109], ["C", 0.3333, 0.0, 0.2109], ["C", 0.1667, 0.1667, 0.2109], ["C", 0.3333, 0.5, 0.2109], ["C", 0.5, 0.8333, 0.2109], ["C", 0.5, 0.3333, 0.2109], ["C", 0.6667, 0.6667, 0.2109], ["C", 0.8333, 0.0, 0.2109], ["C", 0.6667, 0.1667, 0.2109], ["C", 0.8333, 0.5, 0.2109], ["C", 0.0, 0.8333, 0.2109], ["C", 0.0, 0.3333, 0.2109], ["H", 0.1667, 0.6667, 0.232], ["H", 0.3333, 0.0, 0.232], ["H", 0.1667, 0.1667, 0.232], ["H", 0.3333, 0.5, 0.232], ["H", 0.5, 0.8333, 0.232], ["H", 0.5, 0.3333, 0.232], ["H", 0.6667, 0.6667, 0.232], ["H", 0.8333, 0.0, 0.232], ["H", 0.6667, 0.1667, 0.232], ["H", 0.8333, 0.5, 0.232], ["H", 0.0, 0.8333, 0.232], ["H", 0.0, 0.3333, 0.232], ["Ba", 0.9538, 0.8555, 0.9332], ["Ba", 0.4559, 0.1318, 0.6079], ["O", 0.0052, 0.0255, 0.5713], ["O", 0.512, 0.1924, 0.9167], ["O", 0.3159, 0.6357, 0.9671], ["O", 0.563, 0.3105, 0.7233], ["O", 0.8386, 0.6769, 0.572], ["Ba", 0.5906, 0.7828, 0.7762], ["O", 0.6662, 0.8381, 0.9662], ["O", 0.9493, 0.4665, 0.6757], ["O", 0.9589, 0.5852, 0.8913], ["O", 0.5196, 0.0432, 0.9699], ["O", 0.2936, 0.3173, 0.7259], ["O", 0.1677, 0.8305, 0.5733], ["O", 0.3115, 0.9725, 0.7193], ["O", 0.6719, 0.3283, 0.574], ["O", 0.1007, 0.0496, 0.6803], ["O", 0.6159, 0.1082, 0.6991], ["Ba", 0.8304, 0.0366, 0.6137], ["Ba", 0.8398, 0.6284, 0.7783], ["O", 0.9002, 0.7078, 0.825], ["Ba", 0.5928, 0.0479, 0.8839], ["Ba", 0.1956, 0.4892, 0.7387], ["O", 0.2045, 0.9593, 0.9122], ["O", 0.94, 0.2086, 0.7177], ["Ba", 0.6702, 0.5899, 0.6127], ["O", 0.9826, 0.4765, 0.9663], ["Ba", 0.332, 0.2406, 0.8902], ["O", 0.3187, 0.6479, 0.5726], ["O", 0.2525, 0.1868, 0.6309], ["O", 0.5068, 0.5304, 0.8796], ["O", 0.2056, 0.527, 0.8413], ["Sc", 0.3643, 0.0204, 0.9393], ["Ba", 0.1513, 0.657, 0.9308], ["Ba", 0.548, 0.5841, 0.7003], ["O", 0.6197, 0.4292, 0.6598], ["O", 0.3062, 0.6016, 0.6905], ["O", 0.4649, 0.8999, 0.9273], ["O", 0.3487, 0.1696, 0.9663], ["Ba", 0.098, 0.33, 0.6716], ["Ba", 0.4891, 0.8719, 0.6687], ["O", 0.9545, 0.8662, 0.6224], ["O", 0.4893, 0.5022, 0.5735], ["Ba", 0.4795, 0.1311, 0.8191], ["Sc", 0.7788, 0.3875, 0.6513], ["Ba", 0.6694, 0.3762, 0.9488], ["Sc", 0.0046, 0.8548, 0.5861], ["Sc", 0.4068, 0.6176, 0.8596], ["Sc", 0.8475, 0.3397, 0.5967], ["Ba", 0.1363, 0.6365, 0.6141], ["Ba", 0.4598, 0.6253, 0.9281], ["Ba", 0.8251, 0.3874, 0.7192], ["O", 0.1821, 0.8501, 0.966], ["Ba", 0.401, 0.1971, 0.6825], ["O", 0.4301, 0.1648, 0.7691], ["Ba", 0.7419, 0.5295, 0.8611], ["O", 0.0294, 0.6174, 0.7389], ["O", 0.7118, 0.2056, 0.6282], ["O", 0.1935, 0.4444, 0.9075], ["O", 0.0027, 0.4935, 0.572], ["O", 0.8611, 0.508, 0.6199], ["Ba", 0.2133, 0.8448, 0.7653], ["Sc", 0.4532, 0.346, 0.7506], ["Sc", 0.5029, 0.8078, 0.5874], ["O", 0.023, 0.3432, 0.6194], ["O", 0.3112, 0.6658, 0.7755], ["O", 0.8413, 0.177, 0.5722], ["Ba", 0.0528, 0.9647, 0.8194], ["O", 0.2773, 0.0982, 0.8496], ["O", 0.2594, 0.9076, 0.6482], ["O", 0.9892, 0.8897, 0.7716], ["O", 0.6213, 0.0156, 0.7504], ["O", 0.8006, 0.0727, 0.9167], ["O", 0.8076, 0.1675, 0.9695], ["O", 0.4936, 0.7104, 0.8233], ["Sc", 0.6558, 0.9965, 0.9461], ["O", 0.5062, 0.488, 0.9665], ["Ba", 0.2187, 0.3158, 0.5932], ["Ba", 0.1337, 0.7313, 0.6921], ["O", 0.3191, 0.1645, 0.5716], ["O", 0.404, 0.7859, 0.8733], ["O", 0.5473, 0.8066, 0.6238], ["Ba", 0.0383, 0.2629, 0.9421], ["Ba", 0.0702, 0.0538, 0.7289], ["Ba", 0.1831, 0.815, 0.8667], ["O", 0.7006, 0.2732, 0.8504], ["O", 0.5001, 0.9835, 0.573], ["O", 0.5804, 0.5601, 0.7552], ["O", 0.6844, 0.8394, 0.572], ["Ba", 0.9912, 0.3849, 0.8713], ["O", 0.8307, 0.6544, 0.9666], ["Sc", 0.7332, 0.0387, 0.7174], ["O", 0.0086, 0.032, 0.9678], ["Sc", 0.1287, 0.9931, 0.6459], ["Sc", 0.5006, 0.0984, 0.7356], ["Sc", 0.3007, 0.6833, 0.8141], ["O", 0.2723, 0.8536, 0.8152], ["O", 0.6736, 0.8515, 0.7002]]}, "definitions": "The barrier for holes is the channel's valence edge less the insulator's, and that for electrons is the insulator's conduction edge less the channel's. By our own rule, the glass's valence edge passes over one filled level for every 20 anions, which in oxides usually puts it 0.2 to 0.7 eV under the highest, and with nitrogen can put it further. Its conduction edge passes over up to as many empty levels that are spread over fewer than ten atoms.", "run_times": ["r²SCAN and HSE06 on the channel's crystal (8 atoms): 8 s on 16 vCPUs (Intel Xeon).", "melt, quench and vibrations of the glass with PET-MAD, 6 runs (99 atoms): 1,649 to 1,700 s each on 4 vCPUs (AMD EPYC).", "r²SCAN relaxation of the glass in the DFT code, 6 runs (99 atoms): 242 to 866 s each on 16 vCPUs (AMD EPYC).", "levels of the glass in the DFT code, once with HSE06 and twice with dielectric-dependent PBE0, 6 runs (99 atoms): 362 to 1,234 s each on 16 vCPUs (AMD EPYC, Intel Xeon).", "melt and quench of the insulator on the channel with PET-MAD, 10 runs (266 atoms): 662 to 1,592 s each on 16 vCPUs (AMD EPYC, Intel Xeon).", "r²SCAN relaxation of the stack in the DFT code, 10 runs (362 atoms): 300 to 549 s each on 16 vCPUs (AMD EPYC, Intel Xeon)."]}